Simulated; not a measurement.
{"film": "amorphous In–Ga–Zn oxide (In:Ga:Zn = 3:1:1)", "defect": "two H in an oxygen vacancy", "method": "Plane-wave PAW DFT in VASP 6.6.1, with the potentials In_d, Ga_d_GW, Zn, O and H, at 450 eV, in a periodic amorphous cell of about 72 metal atoms, made self-consistent at the one k-point (¼, ¼, ¼). Each run begins with a rough one in PBEsol, which in a charged cell gives a BRMIX warning, as it starts from neutral atoms. Every run is a single point at a structure that r²SCAN relaxed in our DFT code, in a cell that a learned potential had quenched. A defect's structure is a minimum from a search about one site. It needn't be the lowest there, nor its charge the stable one. The cell has one defect for about 100 O, and a uniform background cancels any charge. Its O are matched to the perfect film's by the least movement, which also names any vacant site, and a distance from the defect is from the nearest of that site and its H. r²SCAN and LAK are meta-GGAs, and HSE06 is a screened hybrid. A quadrupole coupling, as NMR sees it, is C_Q = eQV_zz/h, where V_zz is the largest principal value in size of the electric field gradient at the nucleus, with the atoms at rest and no spin. η is that tensor's asymmetry, from 0 to 1, and near 1 the sign of C_Q means little. Q is 2.85783 for ²H, −25.58 for ¹⁷O, 772 for ¹¹⁵In, 107 for ⁷¹Ga and 122 for ⁶⁷Zn, in mb (Pyykkö, Mol. Phys. 116, 1328, 2018), the last good to 8%. The cores are frozen, so their polarisation is left out. The atoms described are any H, any hydroxyl's O, the nearest metal to any H on metal and, where electrons are trapped, the nearby metal or pair of metals whose spheres gain most s electrons in r²SCAN. Beside an H, those must also match the metals that hold the electrons in our DFT code. If that leaves no O or no metal, the most changed one is added, which is that within 4 Å whose 1s level the defect moves most, up or down. In, Ga and Zn count as bonded to O within 2.65, 2.35 and 2.5 Å, and to H within 2.45, 2.2 and 2.25, and H to O within 1.3.", "film's_making": "The film is modelled by 8 cubic, periodic and stoichiometric cells of 168 atoms, with no surface and no hydrogen of their own. A learned potential cooled each from a melt, at 10 K/ps from 1,900 to 700 K, at no pressure. r²SCAN relaxed the cells to zero pressure, though a cube keeps a shear stress of about 1 GPa, and aged them: it put a vacancy (neutral, and +2) or a proton at each O, or a hydride beside each metal atom, relaxed, undid that and relaxed again, and kept any form that was over 0.04 eV lower with no O–O or metal–metal bond. A wider search can still find lower ones. A sputtered or ALD film isn't made so, and its structure may differ.", "known_errors": "Against PySCF's r²SCAN with all electrons in 11 small molecules, the gradients at In, Ga and Zn were on average 10 to 12% too small with the usual potentials, and 2 to 4% with semicore ones, which free the next s and p shells. With either they were about 4% too small at O, and 3% too large at H. In four cells of amorphous InGaZnO₄, semicore potentials raised In's by 10%, Ga's by 9% and Zn's by 4%. No value here is corrected for that. In five defects' cells with the usual potentials, a cutoff of 600 eV or four k-points moved an element's in r²SCAN by under 1% on average. No larger cell was tried, and no second code has repeated a film.", "lab_check": "Against seven measured couplings of Zn, Ga and O in crystalline oxides and hydroxides, r²SCAN's median miss was 20%, which misses our bar of 15%, LAK's 20% and HSE06's 18%. r²SCAN's were 20 to 26% too small at three Ga, 43% at the one Zn, and up to 17% too large at three O. With semicore potentials, which we tried afterwards, its median miss was 18%. We found none at In or H, or in a film.", "series": "Quadrupole couplings: pairs of H in oxygen vacancies in amorphous In–Ga–Zn oxide (In:Ga:Zn = 3:1:1)", "cell": {"name": "cell 7, site 113", "atoms_with_no_defect": "In42 Ga14 Zn14 O98", "side_Å": 12.91, "film's_density_g/cm³": 6.27}, "charge": "+2", "hydrogen_is": "one H on metal and a hydroxyl", "metals_about_the_vacant_site_in_the_perfect_film": "In2Ga", "atoms_within_4_Å_of_the_defect_or_described_below,_by_their_numbers_in_this_cell,_xyz_in_Å": "the vacant site: 0.18 -0.06 0.36; H 167: 0.00 0.00 0.00; H 168: -1.14 1.70 2.23; O 87: -0.44 1.48 2.87; Ga 48: 1.16 -0.71 -0.89; O 109: -2.45 1.72 0.82; In 36: -0.86 1.75 -0.51; Ga 49: -1.29 0.85 4.52; O 79: -2.61 -0.17 3.21; O 155: 0.37 3.14 0.62; O 135: 1.40 -2.40 0.00; O 160: 0.65 1.73 -1.93; In 6: 1.50 2.21 2.32; O 121: -1.72 -2.10 -0.63; Zn 62: -3.84 0.98 2.07; O 100: 2.27 0.22 2.33; O 117: 2.86 -0.08 -0.77; In 2: 0.81 -1.32 2.93; O 132: -0.74 -2.33 2.03; O 75: 0.64 -1.60 -2.46; O 133: -2.47 2.15 5.07; Ga 52: -1.27 -1.89 -2.41; Zn 61: -2.48 -1.59 1.89; In 4: -0.44 5.00 1.31; O 166: 0.25 -0.38 4.74; O 90: -1.31 5.14 3.19; In 38: -0.36 -3.65 0.33; In 1: -3.57 3.19 -0.30; O 124: 0.16 1.94 5.82; O 120: -1.99 -0.44 -3.24; O 158: -2.38 5.03 0.57; O 159: 3.04 2.65 0.81; Zn 67: -3.96 3.23 4.57; In 9: 1.83 3.34 -1.16; O 107: -2.15 2.79 -1.87", "about_this_form": ["The film doesn't go back once this defect is undone, so its changes include a lasting rearrangement."], "nuclei": [{"nucleus": "²H of atom 167", "is": "an H on metal", "neighbours_(and_how_many_O_each_metal_has)": "Ga at 1.62 Å (3 O), In at 2.02 Å (4 O); nearest O at 2.67 and 2.78 Å", "C_Q_MHz": {"r²SCAN": 0.068, "LAK": 0.071, "HSE06": 0.07}, "η": {"r²SCAN": 0.3, "LAK": 0.3, "HSE06": 0.3}}, {"nucleus": "²H of atom 168", "is": "a hydroxyl's H", "neighbours_(and_how_many_O_each_metal_has)": "nearest O at 0.981 and 1.93 Å; its O has Ga at 1.96 Å (6 O), In at 2.14 Å (5 O)", "C_Q_MHz": {"r²SCAN": 0.243, "LAK": 0.242, "HSE06": 0.244}, "η": {"r²SCAN": 0.11, "LAK": 0.12, "HSE06": 0.11}}, {"nucleus": "¹⁷O of atom 87", "is": "a hydroxyl's O", "neighbours_(and_how_many_O_each_metal_has)": "Ga at 1.96 Å (6 O), In at 2.14 Å (5 O); H at 0.981 Å", "from_the_defect_Å": 0.98, "in_the_perfect_film": "Ga at 1.85 Å (5 O), In at 2.09 Å (5 O), In at 2.21 Å (6 O)", "moved_from_there_Å": 0.38, "in_the_perfect_film_in_r²SCAN": {"C_Q_MHz": 4.23, "η": 0.67}, "C_Q_MHz": {"r²SCAN": 6.42, "LAK": 6.15, "HSE06": 6.65}, "η": {"r²SCAN": 0.68, "LAK": 0.81, "HSE06": 0.64}}, {"nucleus": "⁷¹Ga of atom 48", "is": "the nearest metal to an H on metal", "neighbours": "O at 1.82, 1.88 and 1.92 Å; H at 1.62 Å; nearest metal Ga at 3.09 Å", "from_the_defect_Å": 1.62, "in_the_perfect_film": "O at 1.83, 1.83, 1.90 and 1.99 Å; nearest metal In at 3.04 Å", "moved_from_there_Å": 0.48, "in_the_perfect_film_in_r²SCAN": {"C_Q_MHz": 20.5, "η": 0.34}, "C_Q_MHz": {"r²SCAN": 16.8, "LAK": 17.0, "HSE06": 17.4}, "η": {"r²SCAN": 0.62, "LAK": 0.61, "HSE06": 0.63}}], "other_atoms_within_4_Å": {"columns": "the atom (and its neighbours), its distance from the defect in Å, C_Q in MHz in the perfect film in r²SCAN, the same here in r²SCAN, LAK and HSE06, and η here in r²SCAN", "rows": ["O 109 (In2Zn) 1.93 4.69 -4.91 -4.57 -5.08 0.82", "In 36 (4 O and 1 H, was 5 O) 2.02 274 -314 -312 -340 0.72", "Ga 49 (6 O, was 5 O) 2.45 -28.7 -22.5 -22.9 -23.4 0.81", "O 79 (InGaZn2) 2.57 -1.81 -2.51 -2.45 2.63 0.98", "O 155 (In4) 2.63 -1.79 1.99 1.93 2.06 0.97", "O 135 (In3Ga, was In3) 2.66 3.04 1.92 1.80 1.98 0.58", "O 160 (In2Zn, was In2GaZn) 2.67 3.18 3.89 3.65 4.09 0.46", "In 6 (5 O) 2.69 152 -111 -110 -119 0.52", "O 121 (InGa2) 2.78 3.94 3.05 2.78 3.19 0.73", "Zn 62 (4 O) 2.80 13.4 14.9 15.2 15.2 0.38", "O 100 (In3Zn) 2.89 2.15 3.22 2.95 3.46 0.33", "O 117 (In2Ga) 2.90 5.71 5.98 5.65 6.19 0.20", "In 2 (5 O, was 6 O) 2.94 189 184 182 194 0.93", "O 132 (In3Zn) 2.97 3.15 -4.13 -3.97 -4.26 0.73", "O 75 (In2Ga2) 3.01 4.79 4.60 4.36 4.76 0.35", "O 133 (InGaZn2, was InGaZn) 3.17 -4.54 -4.20 -4.00 -4.36 0.80", "Ga 52 (4 O) 3.31 -16.0 -16.6 -16.6 -17.2 0.60", "Zn 61 (3 O, was 4 O) 3.44 37.8 46.2 47.2 46.8 0.18", "In 4 (4 O, was 5 O) 3.49 -328 -272 -268 -291 0.58", "O 166 (InGa3) 3.55 -2.03 -2.78 -2.66 -2.84 0.54", "O 90 (In2Zn) 3.57 5.42 5.59 5.14 5.86 0.56", "In 38 (6 O) 3.64 -157 82 81 87 0.68", "In 1 (6 O) 3.81 286 -245 -245 -257 0.86", "O 124 (In2Ga2) 3.83 1.69 3.03 2.77 3.22 0.62", "O 120 (InGaZn) 3.83 5.17 5.23 4.87 5.47 0.66", "O 158 (In4) 3.92 -2.02 -1.86 -1.65 -1.99 0.49", "O 159 (In3Ga) 3.96 -1.97 -2.43 -2.32 -2.52 0.53", "Zn 67 (4 O, was 5 O) 3.97 -16.9 -21.9 -22.1 -23.0 0.32", "In 9 (6 O) 3.98 124 177 175 185 0.34", "O 107 (In4) 3.99 3.11 2.87 2.78 2.95 0.67"]}, "run_times": ["r²SCAN ground state, with core levels and field gradients, in VASP, 2 runs (168 to 169 atoms): 563 to 625 s each on 16 vCPUs (Intel Xeon).", "LAK ground state, with core levels and field gradients, in VASP (169 atoms): 772 s on 16 vCPUs (AMD EPYC).", "HSE06 ground state, with core levels and field gradients, in VASP (169 atoms): 2,975 s on 16 vCPUs (Intel Xeon)."]}